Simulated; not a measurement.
{"formula": "In8As7P", "space_group": "F-43m", "property": "Pockels effect", "method": {"name": "r²SCAN perturbation theory for χ⁽²⁾, the Raman tensors and the Born charges, and r²SCAN+rVV10 finite displacements for the vibrations at Γ, in a clamped cell at 0 K and at low optical frequency", "program": "The DFT code, with our own scripts for combining those by Veithen, Gonze and Ghosez's formula", "known_error": "The error of these figures isn't known, since our tests against measurement counted no such run."}, "notes": ["A direction in square brackets is a lattice vector's."], "caution": "Some of these results are doubtful; see the notes after them.", "structure": {"cell": {"a": 12.114}, "sites": [["In", "16e", 0.1251, 0.1251, 0.1251], ["In", "16e", 0.6228, 0.6228, 0.6228], ["As", "4a", 0, 0, 0], ["As", "24g", 0.5004, 0.25, 0.25], ["P", "4b", 0.5, 0.5, 0.5]], "relaxed_in": "r²SCAN+rVV10", "starting_structure": "an ordered model of a disordered alloy, made by putting other elements into a structure from the Materials Project or the Crystallography Open Database and relaxing it with the learned potential PET-OMat"}, "values": {"largest_r_pm_per_V": null, "largest_n3r_pm_per_V": null, "largest_n3r_over_the_permittivity_along_the_field_pm_per_V": null}, "ground_state": {"method": "r²SCAN+rVV10", "program": "dft", "energy_above_hull_meV_per_atom": 2, "magnetic_order": "none"}, "notes_on_the_results": {"notes": ["This run failed a check, so its figures are only in these notes, as calculated, and aren't given as values. In r²SCAN+rVV10 the gap is only 0.23 eV, under our limit of 0.3 eV, below which a response of third order may be far off. In r²SCAN+rVV10 the least direct gap is only 0.23 eV, under our limit of 0.7 eV, below which a response of third order depends strongly on the gap, and may not be converged. In r²SCAN+rVV10 the least direct gap is only 0.23 eV, under our limit of 0.3 eV, below which the response to a field may not be converged.", "The electrons' response keeps r²SCAN's own gap, which is about 0.3 eV on its k-mesh, though a mesh can miss the band edges. The cell is clamped, as above its acoustic resonances, so the part that a piezoelectric strain adds is left out.", "r in pm/V, with its electrons' and its ions' parts in brackets, and x, y and z along a, b and c: r₄₁ = +4.13 (+7.19, −3.06), and symmetry gives the rest.", "The largest coefficient for any polarisation of the light and direction of the field is 4.77 pm/V, for light polarised along [111] and a field along [111]. The clamped permittivity along that field is 15.7.", "Of that coefficient, taken as positive, the electrons give +8.30 pm/V and the ions −3.53. The ions' largest parts come from the vibrations at 216 cm⁻¹ (−2.27 pm/V, with its kinetic energy 64% on As and 36% on In) and 211 cm⁻¹ (−0.74 pm/V, with 79% on As and 21% on In).", "The electrons' refractive index n at low frequency is 3.579. A field E changes the refractive index n by −n³rE/2.", "The product n³r reaches 219 pm/V, for about the same light and field as r.", "The ratio of n³r to the clamped permittivity along the field reaches 14.0 pm/V, for about the same light and field as r.", "The remaining notes are on the crystal's structure and ground state.", "In r²SCAN+rVV10, a gap as narrow as this crystal's is often half the real one, or less."]}, "run_times": {"this_property": ["r²SCAN DFPT Raman tensors and χ⁽²⁾ with their ground state (16 atoms, 3×3×3 k-mesh, 5×5×5 k-mesh for the density and further k-points of its own for the field's response): 15 min on 16 vCPUs (AMD EPYC).", "r²SCAN+rVV10 finite-difference Γ-point phonons with their ground state (16 atoms, 5×5×5 k-mesh): 2.5 min on 16 vCPUs (AMD EPYC).", "r²SCAN DFPT permittivity and Born charges with their ground state (16 atoms, 5×5×5 k-mesh, further k-points of its own for the field's response): 91 s on 16 vCPUs (AMD EPYC).", "Together these used 5.2 vCPU-hours."]}}